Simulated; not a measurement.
{"formula": "Ti3ZnIn", "space_group": "C2/m", "property": "relaxed structure and formation energy", "method": {"name": "r²SCAN", "program": "dft", "known_error": "On alloys and other crystals with few anions or none in our tests, it missed measured formation enthalpies by 0.05 eV per atom and volumes by 1.5% on average. Its competing phases and elements may have used any of our builds. Put on one zero, their energies agreed within 0.13 meV per atom in nine of ten, but about one magnetic run in fifty ended in another state."}, "notes": ["A learned potential took the relaxation's first steps, and DFT finished it. No distortion of lower symmetry was looked for, except any that an order of spins or orbitals brings, so the crystal may be unstable against one.", "The hull is built from a list of measured and predicted phases of these elements, in the same method. Most of those were relaxed by a learned potential and then loosely by DFT, which in a few left the potential's cell as it was.", "In our tests the cohesive energies of 22 transition metals missed by 0.4 eV per atom on average, and a compound carries its elements' errors in proportion.", "The states at the Fermi level are averaged over about 0.1 eV.", "A label such as Ti1 counts that element's sites, in the structure's order.", "The formation energy is relative to ω-Ti (lower in r²SCAN than its usual form), hcp Zn and tetragonal In.", "Our list of phases has no other structure of this formula, so none was compared.", "r²SCAN can give a metal moments that are too large, or that the real one lacks, and can choose the wrong order."], "caution": "Some of these results are doubtful; see the notes after them.", "values": {"formation_energy_eV_per_atom": -0.173, "energy_above_hull_meV_per_atom": 72, "cohesive_energy_eV_per_atom": 3.76, "band_gap_eV": 0.0, "states_at_fermi_level_per_eV_per_atom": 0.62, "unenhanced_sommerfeld_coefficient_mJ_per_K2_per_mol_of_atoms": 1.46, "density_g_per_cm3": 6.17, "volume_Å3_per_atom": 17.43, "magnetic_order": "antiferromagnetic", "kind_of_order_is_decided_in_this_method": true, "net_moment_μB_per_formula_unit": 0.0, "dimensions_of_bonding": 3, "is_polar": false, "nearest_neighbours_Å": {"Ti–Zn": 2.71, "Ti–Ti": 2.76, "Ti–In": 2.83}, "neighbours": {"Ti1": "8 Ti at 2.76 to 3.50 Å, 2 Zn at 2.83 and 3.21 Å and 4 In (2 at 2.86 and 2 at 3.23 Å)", "Ti2": "4 Zn (1 at 2.71, 2 at 2.81 and 1 at 2.98 Å), 3 In (1 at 2.83 and 2 at 2.85 Å) and 7 Ti at 2.85 to 3.50 Å", "Ti3": "3 Zn (2 at 2.75 and 1 at 2.89 Å), 8 Ti at 2.79 to 3.25 Å and 2 In at 2.83 and 2.86 Å", "Zn": "9 Ti at 2.71 to 3.21 Å, 2 In at 3.23 Å and 2 Zn at 3.24 Å", "In": "9 Ti (7 at 2.83 to 2.86 and 2 at 3.23 Å), 1 In at 2.88 Å and 2 Zn at 3.23 Å"}, "lowest_mixture_of_other_formulas": [{"formula": "Ti3In", "space_group": "I4/mmm", "share_of_atoms": 0.4, "formation_energy_eV_per_atom": -0.197, "structure_is_from": "the Materials Project"}, {"formula": "Ti2ZnIn", "space_group": "P4/mmm", "share_of_atoms": 0.4, "formation_energy_eV_per_atom": -0.283, "structure_is_from": "Alexandria"}, {"formula": "TiZn", "space_group": "P4/mmm", "share_of_atoms": 0.2, "formation_energy_eV_per_atom": -0.263, "structure_is_by_analogy": true}], "energy_above_that_mixture_meV_per_atom": 72}, "structure": {"cell": {"a": 13.683, "b": 4.512, "c": 5.685, "beta": 96.53}, "sites": [["Ti", "4i", -0.0031, 0, 0.2419], ["Ti", "4i", 0.2032, 0, 0.6658], ["Ti", "4i", 0.3984, 0, 0.049], ["Zn", "4i", 0.1946, 0, 0.1403], ["In", "4i", 0.3987, 0, 0.5464]], "relaxed_in": "r²SCAN", "before_relaxation": {"source": "a calculated one from the Alexandria database", "space_group": "C2/m", "cell": {"a": 13.831, "b": 4.419, "c": 5.772, "beta": 93}, "sites": [["Ti", "4i", 0.0025, 0, 0.2326], ["Ti", "4i", 0.1963, 0, 0.7469], ["Ti", "4i", 0.3979, 0, 0.0254], ["Zn", "4i", 0.1981, 0, 0.2156], ["In", "4i", 0.3886, 0, 0.5191]]}}, "notes_on_the_results": {"notes": ["The crystal's relaxation moved far from the starting structure."]}, "run_times": {"relaxation_and_ground_state": ["The learned potential PET-MAD, first guess at the structure, which DFT may not use (10 atoms): 12 s on 4 vCPUs (Intel Xeon).", "r²SCAN single point, 2 runs (10 atoms): 17 s (192 k-points, light settings) and 27 s (48 k-points, spin-polarised) on 4 vCPUs (Intel Xeon).", "r²SCAN single point, 16 runs (spin-polarised): from 9 s (10 atoms, 192 k-points, light settings) to 82 s (20 atoms, 280 k-points) on 16 vCPUs, summing to 8.4 min.", "r²SCAN relaxation, 3 runs (spin-polarised): from 40 s (10 atoms, 216 k-points, 11 steps) to 2.0 min (20 atoms, 140 k-points, 9 steps) on 16 vCPUs, summing to 3.7 min.", "r²SCAN single point (10 atoms, 192 k-points, spin-polarised, light settings): 78 s on 16 vCPUs (AMD EPYC).", "r²SCAN single point with band energies (20 atoms, 288 k-points, bands at 201 k-points, spin-polarised): 90 s on 16 vCPUs (Intel Xeon).", "Together these used 4.0 vCPU-hours."]}}